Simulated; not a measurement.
{"formula": "AcFeIrO6", "space_group": "P312", "property": "band gap", "method": {"name": "HSE06, without phonons or spin–orbit coupling", "program": "dft", "known_error": "In our tests on 44 magnetic insulators of 3d metals, HSE06 missed the measured gap, mostly an edge of absorption, by 0.7 eV on average, and was usually too wide."}, "notes": ["Whether the gap is direct is judged in the zone of the magnetic cell, which is twice as large as the crystal's primitive cell and folds its bands.", "Spin–orbit coupling, which is left out, may change this gap.", "An atomic sphere holds only a third to three quarters of a 4d or 5d ion's spin.", "The remaining notes are on the crystal's structure and ground state.", "The magnetic orders were compared without spin–orbit coupling, which is strong on Ir, and can change which is lowest.", "r²SCAN+U can choose the wrong magnetic order, or give one to a crystal that really has none."], "caution": "Some of these results are doubtful; see the notes after them.", "values": {"band_gap_eV": 1.53, "gap_type": "direct", "least_direct_gap_eV": 1.53, "band_gap_with_spin_orbit_eV": null, "sizes_of_the_largest_moments_within_atomic_spheres_μB": {"Fe": 4.01, "Ir": 1.23}}, "structure": {"cell": {"a": 5.231, "c": 5.31}, "sites": [["Fe", "1a", 0, 0, 0], ["Ac", "1d", "1/3", "2/3", 0.5], ["Ir", "1e", "2/3", "1/3", 0], ["O", "6l", 0.345, 0.0495, 0.7959]], "relaxed_in": "r²SCAN+U (U = 2.5 eV on Fe)", "starting_structure": "a calculated one from the Alexandria database"}, "ground_state": {"method": "r²SCAN+U", "program": "dft", "energy_above_hull_meV_per_atom": 0, "band_gap_eV": 0.58, "band_gap_with_spin_orbit_eV": 0.49, "magnetic_order": "antiferromagnetic"}, "notes_on_the_results": {"notes": ["HSE06 can hold up moments and open a false gap in a compound of a 4d or 5d metal that is really a metal, as many ruthenates and molybdates are.", "HSE06 with spin–orbit coupling isn't set up here for magnets. The change that the coupling makes in r²SCAN+U would leave a gap of 1.44 eV, but what it does to this partly filled shell there needn't hold in HSE06."]}, "run_times": {"this_property": ["HSE06 single point with band energies (18 atoms, 32 k-points, bands at 3 k-points, spin-polarised): 36 s on 32 vCPUs (AMD EPYC)."]}}